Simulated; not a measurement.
{"formula": "CoNiCu", "space_group": "P4/nmm", "property": "Bader charges", "method": {"name": "r²SCAN, with Bader's analysis of the density", "program": "our DFT code", "known_error": "In our tests on over 100 crystals, our DFT code's and VASP's mean charges of an element differed by 0.01 e in the median, and by about 0.3 e at most, in perchlorates, where our DFT code's match a calculation with all the electrons."}, "notes": ["A Bader charge is not an oxidation state: in a salt it's usually smaller, and in an alloy it also counts how the atoms share the space.", "Our own script averages the atoms' charges, and gives any maximum of the density on a bond between two like atoms of a non-metal or metalloid to those atoms.", "Electrons between the atoms, as in an electride, count as an atom's unless the density has a maximum there.", "The remaining notes are on the crystal's structure and ground state.", "r²SCAN puts the magnetic metals Cr, Fe and Co too low in energy beside many of their compounds, so one that has been made can seem unstable, most of all where that element is among its competing phases.", "r²SCAN can give a metal moments that are too large, or that the real one lacks, and can choose the wrong order."], "caution": "The crystal's structure or ground state is in some doubt; see the notes after the results.", "values": {"mean_charges_e": {"Co": 0.08, "Ni": -0.1, "Cu": 0.01}, "mean_basin_volumes_Å3": {"Co": 10.6, "Ni": 11.0, "Cu": 11.1}}, "structure": {"origin_choice": 2, "cell": {"a": 2.495, "c": 10.472}, "sites": [["Co", "2c", 0.25, 0.25, 0.0824], ["Ni", "2c", 0.25, 0.25, 0.7562], ["Cu", "2c", 0.25, 0.25, 0.4138]], "relaxed_in": "r²SCAN", "starting_structure": "a calculated one from the Alexandria database"}, "ground_state": {"method": "r²SCAN", "program": "our DFT code", "energy_above_hull_meV_per_atom": 36, "magnetic_order": "ferromagnetic", "kind_of_order_is_decided_in_this_method": false}, "notes_on_the_results": {"notes": ["The remaining notes are on the crystal's structure and ground state.", "The magnetic order is undecided, since the lowest states are too close to rank with confidence."]}, "run_times": {"this_property": ["Our DFT code, r²SCAN single point with Bader charges (6 atoms, 1,568 k-points, spin-polarised): 81 s on 4 vCPUs (AMD EPYC)."]}}